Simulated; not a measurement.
{"formula": "In2Te3", "space_group": "Cm", "property": "Bader charges", "method": {"name": "r²SCAN+rVV10, with Bader's analysis of the density", "program": "our DFT code", "known_error": "In our tests on over 100 crystals, our DFT code's and VASP's mean charges of an element differed by 0.01 e in the median, and by about 0.3 e at most, in perchlorates, where our DFT code's match a calculation with all the electrons."}, "notes": ["Sites are numbered by element in the order of the structure's list, and are given only where an element's atoms differ by 0.05 e or more.", "A Bader charge is not an oxidation state: in a salt it's usually smaller, and in an alloy it also counts how the atoms share the space.", "Our own script averages the atoms' charges, and gives any maximum of the density on a bond between two like atoms of a non-metal or metalloid to those atoms.", "The values leave out spin–orbit coupling.", "The remaining notes are on the crystal's structure and ground state.", "With spin–orbit coupling a gap in r²SCAN+rVV10 is usually too narrow, so it needn't be nearer the real one than the gap without."], "caution": "The crystal's structure or ground state is in some doubt; see the notes after the results.", "values": {"mean_charges_e": {"In": 0.85, "Te": -0.57}, "charges_of_unlike_sites_e": {"Te1": -0.52, "Te2": -0.64, "Te3": -0.54}, "mean_basin_volumes_Å3": {"In": 21.6, "Te": 40.8}}, "structure": {"cell": {"a": 7.548, "b": 4.26, "c": 10.319, "beta": 87.28}, "sites": [["In", "2a", 0, 0, 0], ["In", "2a", 0.2747, 0, 0.5891], ["Te", "2a", -0.0414, 0, 0.4523], ["Te", "2a", 0.4959, 0, 0.8009], ["Te", "2a", 0.6729, 0, 0.1419]], "relaxed_in": "r²SCAN+rVV10", "starting_structure": "a calculated one from the Alexandria database"}, "ground_state": {"method": "r²SCAN+rVV10", "program": "our DFT code", "energy_above_hull_meV_per_atom": 39, "magnetic_order": "none"}, "notes_on_the_results": {"notes": ["The remaining notes are on the crystal's structure and ground state.", "The crystal's relaxation moved far from the starting structure.", "The crystal lies 39 meV per atom above another structure of this formula, one from our own calculations in space group Cc.", "In r²SCAN+rVV10, a gap as narrow as this crystal's is often half the real one, or less."]}, "run_times": {"this_property": ["Our DFT code, r²SCAN+rVV10 single point with Bader charges (5 atoms, 243 k-points): 26 s on 4 vCPUs (AMD EPYC)."]}}